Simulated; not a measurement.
{"formula": "Sr2VMoO6", "space_group": "Pmmm", "property": "magnetic ground state among collinear orders", "method": {"name": "r²SCAN+U (U = 1 eV on V and 2.7 eV on Mo)", "program": "our DFT code", "known_error": "On oxides and halides with a U in our tests, it told rightly whether a magnet has a net moment or is an antiferromagnet in 158 of 184, missed measured ordered moments by 0.3 μB on average, and gave an order to 10 of 11 that really have none. Its competing phases and elements may have used any of our builds. Put on one zero, their energies agreed within 0.13 meV per atom in nine of ten, but about one magnetic run in fifty ended in another state."}, "notes": ["The moments are spins alone, and a site's is that within a sphere whose radius is about 0.4 of its atom's shortest bond. That holds only a third to three quarters of a 4d or 5d ion's spin.", "A label such as V1 counts that element's sites, in the structure's order.", "In r²SCAN+U, our DFT code puts Mo₂O₃, of which our lists have no measured sample, 0.2 eV per Mo below a mixture of Mo and MoO₂, with the metal at its fitted energy. VASP, whose U acts on other orbitals, puts it 0.1 eV above. So the energy of a reaction in which trivalent Mo changes its valence is unsure by a few tenths of an eV per Mo, which can bear on the energy above the hull.", "The gap in r²SCAN+U may be too narrow, but a U on Mo or W can also open a gap in a crystal that is really a metal."], "caution": "Some of these results are doubtful; see the notes after them.", "structure": {"cell": {"a": 3.966, "b": 7.803, "c": 7.911}, "sites": [["Sr", "4u", 0, 0.2441, 0.2472], ["V", "1b", 0.5, 0, 0], ["V", "1h", 0.5, 0.5, 0.5], ["Mo", "1d", 0.5, 0, 0.5], ["Mo", "1f", 0.5, 0.5, 0], ["O", "1a", 0, 0, 0], ["O", "1c", 0, 0, 0.5], ["O", "1e", 0, 0.5, 0], ["O", "1g", 0, 0.5, 0.5], ["O", "2o", 0.5, 0.2376, 0], ["O", "2p", 0.5, 0.2423, 0.5], ["O", "2s", 0.5, 0, 0.2485], ["O", "2t", 0.5, 0.5, 0.2495]], "relaxed_in": "r²SCAN+U (U = 1 eV on V and 2.7 eV on Mo)", "starting_structure": "a calculated one from the Materials Project"}, "values": {"magnetic_order": "antiferromagnetic", "kind_of_order_is_decided_in_this_method": true, "net_moment_μB_per_formula_unit": 0.0, "site_moments_μB": {"V1": [0.83, -0.83], "V2": [1.33, -1.33], "Mo1": [0.55, -0.55], "Mo2": [0.93, -0.93], "O6": [0.05, -0.05]}, "list_of_orders": [{"order": "spins opposed in half of the Mo2–V1 pairs at 3.88 Å, half of the Mo1–V2 pairs at 3.88 Å, all of the Mo1–V1 pairs at 3.95 Å, none of the Mo2–V2 pairs at 3.95 Å and all of the V1–V1 pairs at 4.01 Å", "energy_meV_per_magnetic_atom": -77}, {"order": "spins opposed in none of the Mo2–V1 pairs at 3.88 Å, all of the Mo1–V2 pairs at 3.88 Å, all of the Mo1–V1 pairs at 3.95 Å, none of the Mo2–V2 pairs at 3.95 Å and all of the V1–V1 pairs at 4.01 Å", "energy_meV_per_magnetic_atom": -74}, {"order": "spins opposed in all of the Mo2–V1 pairs at 3.88 Å, none of the Mo1–V2 pairs at 3.88 Å, all of the Mo1–V1 pairs at 3.95 Å, none of the Mo2–V2 pairs at 3.95 Å and all of the V1–V1 pairs at 4.01 Å", "energy_meV_per_magnetic_atom": -71}, {"order": "the ground state's order (spins opposed in none of the Mo2–V1 pairs at 3.88 Å, none of the Mo1–V2 pairs at 3.88 Å, all of the Mo1–V1 pairs at 3.95 Å, all of the Mo2–V2 pairs at 3.95 Å and all of the V1–V1 pairs at 4.01 Å)", "energy_meV_per_magnetic_atom": -50}, {"order": "spins opposed in all of the Mo2–V1 pairs at 3.88 Å, all of the Mo1–V2 pairs at 3.88 Å, all of the Mo1–V1 pairs at 3.95 Å, all of the Mo2–V2 pairs at 3.95 Å and all of the V1–V1 pairs at 4.01 Å", "energy_meV_per_magnetic_atom": -25}, {"order": "Mo opposed to V (spins opposed in all of the Mo2–V1 pairs at 3.88 Å, all of the Mo1–V2 pairs at 3.88 Å, all of the Mo1–V1 pairs at 3.95 Å, all of the Mo2–V2 pairs at 3.95 Å and none of the V1–V1 pairs at 4.01 Å)", "energy_meV_per_magnetic_atom": -6.0}, {"order": "parallel spins (0.6 to 1.2 μB on Mo)", "energy_meV_per_magnetic_atom": 0}]}, "ground_state": {"method": "r²SCAN+U", "program": "our DFT code", "energy_above_hull_meV_per_atom": 25}, "notes_on_the_results": {"notes": ["By their coarse meshes of k-points, the list's energies can be several meV off.", "Another structure of this formula, one built by analogy with a form of Sr₂MnMoO₆, in space group I4/m, lies 17 meV per atom below the crystal.", "The lowest calculated mixture of competing phases rests on the fitted energy of Mo, with which that metal's compounds are usually off by 0.1 eV for each of its atoms, and seldom by over 0.3. Alloys and other metal-rich compounds of Mo are left out in r²SCAN+U, and one of them might lower the mixture.", "Spins are parallel out to 3.90 Å, and opposed in all of the Mo1–V1 pairs at 3.96 Å and in all of the Mo2–V2 pairs at 3.96 Å. The spins form alternating (102) layers, 2.8 Å apart. The pairs that O bridges at over 140° are Mo–O–V at 3.90 Å (180°) and 3.96 Å (180°), half opposed; Mo–O–Mo at 3.97 Å (180°), all opposed; and V–O–V at 3.97 Å (180°), all opposed.", "This is the lowest state found from 35 collinear starts. The list's distances and energies, per V or Mo atom, are from rougher runs with fewer k-points, on the structure relaxed from parallel spins. With the two compared states relaxed and with the full k-points, this state lies 84 meV per V or Mo atom below parallel spins. The order that is lowest in the list ends 0.3 meV per V or Mo atom above this one. The list leaves out further states, from −70 up.", "The electrons with a U may settle in several states, and this is the lowest that a search found in this cell."]}}